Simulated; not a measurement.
{"formula": "Ti6InSn", "space_group": "Pm-3", "property": "magnetic moments under pressure", "method": {"name": "r²SCAN, from cells of slightly less and more volume with the shape and atoms relaxed, at 0 K", "program": "dft", "known_error": "In our tests of r²SCAN on three strongly magnetic metals, the net moment's fall with pressure was within 12% of the measured one in two of them, but three times too small in YFe₂, and in 29 crystals whose d ln m/d ln V was 1 or more, another meta-GGA found no magnetic order in half, and typically differed by a factor of two in the rest."}, "notes": ["The values leave out spin–orbit coupling.", "The remaining notes are on the crystal's structure and ground state.", "r²SCAN can give a metal moments that are too large, or that the real one lacks, and can choose the wrong order."], "structure": {"cell": {"a": 5.277}, "sites": [["Ti", "6f", 0.2502, 0, 0.5], ["In", "1a", 0, 0, 0], ["Sn", "1b", 0.5, 0.5, 0.5]], "relaxed_in": "r²SCAN", "starting_structure": "a calculated one from the Open Quantum Materials Database"}, "values": {"log_moment_slope_with_log_volume": 0.19, "hydrostatic_bulk_modulus_GPa": 112}, "ground_state": {"method": "r²SCAN", "program": "dft", "energy_above_hull_meV_per_atom": 7, "magnetic_order": "ferromagnetic"}, "notes_on_the_results": {"notes": ["With 2% less and more volume (steps of 0.02 in ln V), and the shape and atoms relaxed, in the same magnetic order, the pressure changes by +2.33 and −2.15 GPa, which is a bulk modulus of 112 GPa.", "The integral of the spin density's size, which is 0.90 μB per atom, changes by −0.39% when squeezed and by +0.36% when stretched, so d ln m/d ln V is 0.19. The net moment changes by −0.018 and +0.016 μB per formula unit."]}, "run_times": {"this_property": ["r²SCAN relaxation in a fixed cell, 6 runs (8 atoms, 686 k-points, spin-polarised): from 6 s (1 step) to 23 s (3 steps) on 16 vCPUs, summing to 1.7 min."]}}